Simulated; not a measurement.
{"formula": "Rb3Sr2PaTe6", "space_group": "C2/m", "property": "refractive index and optical absorption", "method": {"name": "r²SCAN+rVV10 by independent particles, moved to HSE06's gap, without excitons, local fields, phonons or spin–orbit coupling", "program": "dft", "known_error": "In our tests on 54 crystals with direct gaps over 1.2 eV, it missed the refractive index measured below the gap by 3% on average, while Abbe numbers were about a quarter too high, and absorption near the edge was often only half the measured."}, "notes": ["If p, d or f levels of Pa and Te form a band edge, spin–orbit coupling mixes them, which can brighten a weak or forbidden transition, though not one that parity forbids, and can shrink the spread between polarisations. r²SCAN+rVV10 misplaces the f levels of Pa, so the transitions from or to them are unreliable.", "The onsets share the error of HSE06's gap. In our three tests on gaps that end in an empty f level, HSE06 without spin–orbit coupling lay 0 to 1.1 eV above the measured optical gap.", "Coordinates of k are in the reciprocal axes of the conventional cell.", "The remaining notes are on the crystal's structure and ground state.", "Few compounds of Pa have been made, so a missing competing phase is likelier than usual.", "The gap in r²SCAN+rVV10 is typically 20 to 30% too narrow, by our tests.", "With spin–orbit coupling a gap in r²SCAN+rVV10 is usually too narrow, so it needn't be nearer the real one than the gap without."], "caution": "Some of these results are doubtful; see the notes after them.", "structure": {"cell": {"a": 8.136, "b": 14.066, "c": 8.801, "beta": 107.92}, "sites": [["Rb", "2a", 0, 0, 0], ["Rb", "4g", 0, 0.3247, 0], ["Sr", "4h", 0, 0.1655, 0.5], ["Pa", "2d", 0, 0.5, 0.5], ["Te", "4i", 0.2661, 0, 0.7102], ["Te", "8j", 0.222, 0.3467, 0.7069]], "relaxed_in": "r²SCAN+rVV10", "starting_structure": "a calculated one from the Alexandria database"}, "values": {"refractive_index_at_long_wavelengths": 2.3, "electronic_permittivity": 5.29, "refractive_index_at_589_nm": 2.56, "refractive_index_at_589_nm_by_polarisation": {"perpendicular to the ab plane": 2.46, "along b": 2.6, "along a": 2.6}, "birefringence_at_long_wavelengths": 0.074, "birefringence_at_589_nm": 0.137, "abbe_number": null, "onset_of_direct_absorption_at_1_per_μm_eV": 2.57, "onset_above_band_gap_eV": 0.2, "onset_of_direct_absorption_at_10_per_μm_eV": 2.63, "direct_absorption_at_589_nm_per_μm": 0, "efficiency_of_an_ideal_solar_cell_0.5_μm_thick_by_direct_absorption_percent": 12.4}, "ground_state": {"method": "r²SCAN+rVV10", "program": "dft", "energy_above_hull_meV_per_atom": 0, "magnetic_order": "none"}, "notes_on_the_results": {"notes": ["Every transition is moved up by 0.87 eV, which makes the least direct gap 2.37 eV, as in HSE06. That is also its band gap.", "The transition across r²SCAN+rVV10's least direct gap, at the zone-boundary point k = (0, 1, 0.5), is weak: its Kane energy 2|p|²/m is 0.02 eV, as a mean over polarisations. The first transition at that point whose mean Kane energy is 1 eV or more lies 1.92 eV higher.", "Some polarisation reaches 1 per μm at 2.40 eV, and at 2.60 eV all of them do, a spread of 0.21 eV. The first polarisation lies at 5° from a and the last perpendicular to the ab plane, 87° apart. In between, the strongest absorption falls back to 0.66 per μm, at 2.50 eV.", "Up to 9 eV, the mean ε₂, smoothed by 0.1 eV, has peaks of 4.9 at 3.0 eV, 7.3 at 4.4 eV and 7.1 at 7.1 eV.", "The mean index rises by 0.4698 from 656 to 486 nm, for an Abbe number of 3.3, which doesn't count, since the crystal absorbs at or near those wavelengths.", "Sunlight (AM1.5G) offers 7.9 mA/cm² above the band gap of 2.37 eV, of which a film 500 nm thick on a mirror, with no reflection at its front, absorbs 6.5. With only the radiative loss of a perfect absorber with that gap, a film's efficiency would be 12.4%.", "Spin–orbit coupling, which is left out, narrows the least direct gap by 0.24 eV, and may move the onsets by as much. A solar cell's efficiency could be far from this one."]}, "run_times": {"this_property": ["HSE06 single point with band energies (12 atoms, 3×3×3 k-mesh, bands at 6 k-points): 2.3 min on 16 vCPUs (AMD EPYC).", "r²SCAN+rVV10 single point with independent-particle optics (12 atoms, 32 k-points, 16-point k-mesh for the optics, 180 bands, k·p interpolation between the k-points): 95 s on 4 vCPUs (Intel Xeon).", "r²SCAN+rVV10 single point with independent-particle optics (12 atoms, 32 k-points, 1 k-point for the optics, 49 empty bands): 72 s on 4 vCPUs (Intel Xeon).", "Together these used 48 vCPU-minutes."]}}